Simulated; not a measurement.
{"formula": "Y5Cu3", "space_group": "P4/mmm", "property": "surface energy and work function", "of": {"face": "(0 0 1)", "terminations": ["Y, with Cu at 1.67 Å and Y at 3.41 Å beneath it as cut", "Y, with Cu at 1.69 Å and Y at 3.37 Å beneath it as cut"]}, "method": {"name": "r²SCAN on a slab", "program": "dft", "known_error": "In our r²SCAN tests, work functions were 0.2 eV too low on average and up to 0.7 (37 faces of 16 crystals), and five elements' mean surface energies within 21% of measurement; compounds' are untested."}, "notes": ["The surface stress is rough: in our test on one face of a metal, it went from 0.8 to 1.9 N/m with the mesh and the thickness.", "The cut breaks 33.1 Y–Y (3.81 Å) bonds per nm², for the two new faces together.", "The slab's two sides differ, so its energy and stress are their means, and any pair of numbers is in the order of the terminations.", "The slab is bare and stoichiometric. A learned potential (PET-OMat) chose its cut and starting positions, from which r²SCAN relaxed it, with its middle held. A reconstruction may have been missed, and no other thickness was tried."], "values": {"mean_surface_energy_J_per_m2": 0.9, "work_function_eV": [3.22, 3.37], "mean_tensile_surface_stress_averaged_over_directions_N_per_m": 0.4, "outer_atoms_move_out_from_slab_middle_A": [{"Y": -0.06}, {"Y": -0.08}]}, "structure": {"cell": {"a": 3.475, "c": 16.015}, "sites": [["Y", "1a", 0, 0, 0], ["Y", "2g", 0, 0, 0.213], ["Y", "2h", 0.5, 0.5, 0.3948], ["Cu", "1b", 0, 0, 0.5], ["Cu", "2h", 0.5, 0.5, 0.1086]], "relaxed_in": "r²SCAN", "starting_structure": "a calculated one from the Alexandria database", "slab": {"atoms": 8, "thickness_A": 16.0, "surface_cell": {"a": 3.48, "b": 3.48, "gamma": 90.0}}}, "ground_state": {"method": "r²SCAN", "program": "dft", "energy_above_hull_meV_per_atom": 39, "magnetic_order": "none"}, "run_times": {"this_property": ["The learned potential PET-OMat, first guess at the structure, which DFT may not use (8 atoms): 12 s on 4 vCPUs (AMD EPYC).", "The learned potential PET-OMat, screening and relaxations of candidate slabs, 3 runs (at most 112 atoms): from 39 s (1 face) to 3.9 min (15 faces) on 16 vCPUs (AMD EPYC), summing to 5.2 min.", "r²SCAN relaxation in a fixed cell (8 atoms, 121 k-points, cell with vacuum, 3 steps): 31 s on 4 vCPUs (Intel Xeon).", "r²SCAN relaxation in a fixed cell, 6 runs (cell with vacuum): from 30 s (24 atoms, 33 k-points, 4 steps) to 4.2 min (48 atoms, 22 k-points, 7 steps) on 16 vCPUs, summing to 9.2 min.", "r²SCAN single point, 2 runs (8 atoms): 49 s (256 k-points, cell with vacuum) and 73 s (1,216 k-points) on 4 vCPUs (Intel Xeon).", "r²SCAN single point, 9 runs: from 9 s (8 atoms, 1,280 k-points) to 77 s (48 atoms, 32 k-points, cell with vacuum) on 16 vCPUs (AMD EPYC), summing to 6.2 min.", "Together these used 5.7 vCPU-hours.", "These runs were for 7 cuts of its faces together."]}}